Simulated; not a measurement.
{"formula": "Zr3RuRh2Ga3", "space_group": "P-62m", "property": "Mössbauer parameters", "of": {"nucleus": "99Ru"}, "method": {"name": "r²SCAN", "program": "dft", "known_error": "In our tests its isomer shifts missed 11 measured ones by 0.06 mm/s on average, of a range of 1.9."}, "notes": ["The parameters are for atoms at rest. Velocities are for the γ ray of 89.4 keV. The coupling is eQVzz, for the excited level's tabulated quadrupole moment Q of +231 mb (Stone, IAEA, INDC(NDS)-0833, 2021).", "The isomer shift is against Ru metal, from the density at the nucleus by a straight line that is fitted to the measured shifts of 11 sites. Four of those are complex ions, which we calculated in salts of our own choice. We haven't compared this nucleus's calculated couplings with measured ones."], "structure": {"cell": {"a": 7.31, "c": 3.265}, "sites": [["Zr", "3f", 0.3884, 0, 0], ["Ru", "1a", 0, 0, 0], ["Rh", "2d", "1/3", "2/3", 0.5], ["Ga", "3g", 0.7229, 0, 0.5]], "relaxed_in": "r²SCAN", "starting_structure": "a calculated one from the Open Quantum Materials Database"}, "values": {"sites": {"Ru": {"isomer_shift_mm_per_s": -0.36, "quadrupole_coupling_mm_per_s": 1.29, "Vzz_1e21_V_per_m2": 16.6, "asymmetry": 0, "Vzz_axis": "along c"}}}, "ground_state": {"method": "r²SCAN", "program": "dft", "energy_above_hull_meV_per_atom": 13, "magnetic_order": "none"}, "notes_on_the_results": {"notes": ["By Löwdin's projections, Ru's d orbitals hold 7.44 electrons, and dxy + dx²−y² − (dxz + dyz)/2 − dz² is +0.29, with z along the axis of Vzz. These counts move charge from anions to cations, so they compare only between sites with like neighbours, and to about 0.03 electron. A positive imbalance makes Vzz more positive, but uneven p orbitals, which aren't counted, often outweigh it."]}, "run_times": {"this_property": ["r²SCAN single point with electric field gradients (9 atoms, 3,025 k-points): 25 s on 16 vCPUs (AMD EPYC).", "r²SCAN single point with electric field gradients (9 atoms, 1,539 k-points): 42 s on 4 vCPUs (AMD EPYC).", "r²SCAN single point (9 atoms, 735 k-points): 36 s on 4 vCPUs (AMD EPYC).", "Together these used 12 vCPU-minutes."]}}